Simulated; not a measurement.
{"formula": "Rb2Mg3I8", "space_group": "C2/m", "property": "electric field gradients and quadrupole couplings", "method": {"name": "r²SCAN+rVV10", "program": "dft", "known_error": "In our tests on 74 crystals, 83 quadrupole couplings of various elements lay typically 10% from the measured ones, and within 25% four times in five, though small ones can be far off."}, "notes": ["The gradients are for atoms at rest. Vzz is the tensor's principal value of largest size. A coupling is the size of eQVzz/h, for the isotope's tabulated quadrupole moment Q (Stone, IAEA, INDC(NDS)-0833, 2021). A site's number counts its element's sites in the structure's order.", "Spin–orbit coupling is left out, which can move the gradients at and beside I. In our tests it moved some heavy elements' by next to nothing, and Bi's in Bi₂Se₃ by over half.", "The remaining notes are on the crystal's structure and ground state.", "The gap of a halide in r²SCAN+rVV10 is typically 25 to 35% too narrow, by our tests.", "With spin–orbit coupling a gap in r²SCAN+rVV10 is usually too narrow, so it needn't be nearer the real one than the gap without."], "structure": {"cell": {"a": 17.502, "b": 8.555, "c": 7.459, "beta": 106.91}, "sites": [["Rb", "4i", 0.257, 0, 0.8319], ["Mg", "2a", 0, 0, 0], ["Mg", "4h", 0, 0.2602, 0.5], ["I", "4i", 0.098, 0, 0.3969], ["I", "4i", 0.3944, 0, 0.56], ["I", "8j", 0.0947, 0.2404, 0.8923]], "relaxed_in": "r²SCAN+rVV10", "starting_structure": "a calculated one from the Alexandria database"}, "values": {"sites": {"Rb": {"Vzz_1e21_V_per_m2": -3.62, "asymmetry": 0.09, "isotope": "87Rb", "quadrupole_coupling_size_MHz": 11.7, "highest_NQR_line_MHz": 5.84}, "Mg1": {"Vzz_1e21_V_per_m2": 0.59, "asymmetry": 0.0, "isotope": "25Mg", "quadrupole_coupling_size_MHz": 2.86, "highest_NQR_line_MHz": 0.858}, "Mg2": {"Vzz_1e21_V_per_m2": -0.23, "asymmetry": 0.06, "isotope": "25Mg", "quadrupole_coupling_size_MHz": 1.09, "highest_NQR_line_MHz": 0.328}, "I1": {"Vzz_1e21_V_per_m2": -4.31, "asymmetry": 0.4, "Vzz_axis": "at 59° to its shortest bond (to Mg)", "isotope": "127I", "quadrupole_coupling_size_MHz": 71.6, "highest_NQR_line_MHz": 20.9}, "I2": {"Vzz_1e21_V_per_m2": -23.1, "asymmetry": 0.2, "Vzz_axis": "at 88° to its shortest bond (to Mg)", "isotope": "127I", "quadrupole_coupling_size_MHz": 385, "highest_NQR_line_MHz": 114}, "I3": {"Vzz_1e21_V_per_m2": -19.9, "asymmetry": 0.24, "Vzz_axis": "at 85° to its shortest bond (to Mg)", "isotope": "127I", "quadrupole_coupling_size_MHz": 332, "highest_NQR_line_MHz": 98.4}}}, "ground_state": {"method": "r²SCAN+rVV10", "program": "dft", "energy_above_hull_meV_per_atom": 47, "magnetic_order": "none"}, "notes_on_the_results": {"notes": ["By Löwdin's projections, I1's p orbital along the axis of Vzz holds 1.91 electrons, and the two across it 1.88 each on average; I2's p orbital along the axis of Vzz holds 1.97 electrons, and the two across it 1.86 each on average; I3's p orbital along the axis of Vzz holds 1.96 electrons, and the two across it 1.87 each on average. These counts move charge from anions to cations, so they compare only between sites with like neighbours, and to about 0.03 electron. In our tests an imbalance of under 0.2 electron followed the gradient poorly."]}, "run_times": {"this_property": ["r²SCAN+rVV10 single point with electric field gradients (13 atoms, 75 k-points): 14 s on 16 vCPUs (Intel Xeon).", "r²SCAN+rVV10 single point (13 atoms, 75 k-points): 22 s on 16 vCPUs (Intel Xeon).", "Together these used 9.6 vCPU-minutes."]}}